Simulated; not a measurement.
{"formula": "CoPd2Te6", "space_group": "C2/m", "property": "one free layer's structure and bands, and the energy to peel it off the crystal", "method": {"name": "r²SCAN+rVV10", "program": "dft", "known_error": "In our tests its exfoliation energies lay within the wide scatter of measurements for three crystals and 35% under the one measurement for a fourth, and of gapless layers only graphene has been compared, whose work function it put 0.3 eV too low."}, "notes": ["Energies are for each Å² that the layer has in the crystal.", "The layer's values leave out spin–orbit coupling.", "The shortest contact between the crystal's layers is Te–Te.", "The layer was relaxed with about 14 Å of vacuum between its images, keeping its symmetry, and wasn't tested for distortions or unstable vibrations. Its cell is converged to about 0.3% by its stress, with any steps made between relaxations in fixed cells.", "The space group and the ground state are the bulk crystal's, as are the sizes of the errors in the later notes, though their warnings about the method hold for the layer too."], "structure": {"free_layer": {"layer_group_in_its_standard_setting": "c2/m11", "cell": {"a": 3.788, "b": 10.107, "gamma": 100.8}, "columns": ["element", "x", "y", "height_Å"], "atoms": [["Co", 0.0, 0.0, 0.0], ["Pd", 0.6646, 0.3292, -0.024], ["Pd", 0.3354, 0.6708, 0.024], ["Te", 0.7783, 0.5566, -1.484], ["Te", 0.1036, 0.2071, -1.459], ["Te", 0.4497, 0.8993, -1.404], ["Te", 0.5503, 0.1007, 1.404], ["Te", 0.8964, 0.7929, 1.459], ["Te", 0.2217, 0.4434, 1.484]], "relaxed_in": "r²SCAN+rVV10"}, "bulk_crystal": {"cell": {"a": 12.552, "b": 3.952, "c": 8.682, "beta": 94.02}, "sites": [["Co", "2a", 0, 0, 0], ["Pd", "4i", 0.3353, 0, 0.67], ["Te", "4i", 0.1342, 0, 0.5321], ["Te", "4i", 0.189, 0, 0.1256], ["Te", "4i", 0.4684, 0, 0.1818]], "relaxed_in": "r²SCAN+rVV10", "starting_structure": "a calculated one from the Alexandria database"}}, "values": {"exfoliation_energy_meV_per_Å2": 37.5, "exfoliation_energy_meV_per_atom": 170, "layer_band_gap_eV": 0.0, "layer_states_at_fermi_level_per_eV_per_atom": 0.22, "layer_work_function_eV": 4.99, "layer_magnetic_order": "none", "layer_thickness_between_outermost_nuclei_Å": 2.97, "layer_strain_when_freed_percent": -4.1, "layer_spacing_in_the_crystal_Å": 5.25, "shortest_contact_between_layers_Å": 3.37}, "ground_state": {"method": "r²SCAN+rVV10", "program": "dft", "energy_above_hull_meV_per_atom": 11, "magnetic_order": "none"}, "notes_on_the_results": {"notes": ["The remaining notes are on the crystal's structure and ground state.", "The crystal lies 11 meV per atom above another structure of this formula, one built by analogy with a form of Pd₂AuTe₆, in space group P-31m."]}, "run_times": {"this_property": ["r²SCAN+rVV10 single point, 17 runs (9 atoms): from 16 s (84 k-points, cell with vacuum) to 93 s (1,092 k-points) on 16 vCPUs (AMD EPYC), summing to 12 min.", "r²SCAN+rVV10 relaxation in a fixed cell, 8 runs (9 atoms, 84 k-points, cell with vacuum): from 17 s (4 steps) to 30 s (6 steps) on 16 vCPUs (AMD EPYC), summing to 3.3 min.", "r²SCAN+rVV10 single point with band energies (9 atoms, 90 k-points, bands at 96 k-points, cell with vacuum): 19 s on 16 vCPUs (AMD EPYC).", "Together these used 4.2 vCPU-hours."]}}